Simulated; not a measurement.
{"formula": "KZn2(BO3)Br2", "space_group": "R32", "property": "large polarons", "method": {"name": "r²SCAN, by Fröhlich's model and Feynman's solution of it, from the band masses, the Born charges and the vibrations at Γ", "program": "dft", "known_error": "In our tests on six simple semiconductors and halides, the electrons' coupling lay within 20% of the value that follows from measurements in five (listed by Devreese, arXiv:cond-mat/0004497) and was half of it in CuCl (whose measured phonon we took from memory), and holes, edges of d or f bands and compounds of Pb, Bi or Po weren't tested."}, "notes": ["Spin–orbit coupling is left out. Where an edge is made of the levels of Br, other than s levels, it can change that carrier's mass severalfold, and the other values change with the mass.", "Masses are in electron masses, at the polar phonons' energy from each band edge, and α is the Fröhlich coupling. The model leaves out short-range forces, which can trap a carrier whatever its α.", "Here k is in the reciprocal vectors of the cell that is given.", "The remaining notes are on the crystal's structure and ground state.", "The gap in r²SCAN is typically 20 to 30% too narrow, by our tests."], "caution": "Some of these results are doubtful; see the notes after them.", "structure": {"cell": {"a": 4.967, "c": 28.367}, "sites": [["K", "3a", 0, 0, 0], ["Zn", "6c", 0, 0, 0.1917], ["B", "3b", 0, 0, 0.5], ["O", "9e", 0.7234, 0, 0.5], ["Br", "6c", 0, 0, 0.2763]], "relaxed_in": "r²SCAN", "starting_structure": "a calculated one from the Open Quantum Materials Database"}, "values": {"electron_frohlich_coupling": 2.64, "electron_polaron_binding_meV": 95, "electron_polaron_mass_m_e": 0.76, "hole_frohlich_coupling": 7.03, "hole_polaron_binding_meV": null, "hole_polaron_mass_m_e": null, "mean_longitudinal_polar_phonon_meV": 35}, "ground_state": {"method": "r²SCAN", "program": "dft", "energy_above_hull_meV_per_atom": 0, "magnetic_order": "none"}, "notes_on_the_results": {"notes": ["ε∞ is 2.56 and ε₀ is 4.86, and 1/ε∞ − 1/ε₀, as a mean over directions, is 0.184. The longitudinal polar modes that screen most lie between 15 and 161 meV. One mean stands for them only roughly.", "Electrons, at Γ: the conductivity mass is 0.44, and α uses ⟨√m⟩² = 0.44. Summed over the polar modes, α is 2.64, and with a mean phonon of 35 meV the length √(ħ/2mω) is 15.8 Å. The polaron is bound by 94.5 meV, and its mass is 0.76.", "Holes, at a point near k = (0.33, 0.33, 0.5): the conductivity mass is 2.2, and α uses ⟨√m⟩² = 3.0. Summed over the polar modes, α is 7.03, and with a mean phonon of 33 meV the length √(ħ/2mω) is 6.3 Å. The polaron is bound by 269 meV, and its mass is 180. With the band's anisotropy, the coupling is taken to add to the polaron's mass as α = 9.43 would in a round band. By direction and band, the masses run from about 1.4 to 34 or more, so one mass stands for them only roughly. The polaron's binding and mass count as no value, since so strongly coupled a carrier may well trap itself and hop, which a large polaron's model doesn't describe."]}, "run_times": {"this_property": ["r²SCAN DFPT Γ-point phonons, permittivity and Born charges with their ground state (9 atoms, 49 k-points, further k-points of its own for the field's response): 19 s on 16 vCPUs (AMD EPYC).", "r²SCAN single point with band energies, 2 runs (9 atoms, 49 k-points): 6 s (bands at 1 k-point) and 17 s (bands at 56 k-points) on 4 vCPUs (AMD EPYC).", "r²SCAN single point with band energies (9 atoms, 49 k-points, bands at 197 k-points): 14 s on 16 vCPUs (AMD EPYC).", "Together these used 10 vCPU-minutes."]}}